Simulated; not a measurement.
{"formula": "Sc3Se4", "space_group": "Cmmm", "property": "phonon-limited electrical resistivity", "method": {"name": "Harmonic phonons and their coupling to the electrons by linear response in r²SCAN, without spin–orbit coupling, and then the Boltzmann equation, whose result our own script scales to the converged plasma energy", "program": "dft", "known_error": "In our tests it gave 0.35 to 1.6 times the measured resistivities of 37 compounds, and typically 0.85 times."}, "notes": ["The mesh of phonons stands for a supercell 12 Å wide. The electrons' smearing of 0.4 eV, with which the phonons were calculated, can hide a weak charge-density wave. For the sums over the Fermi surface, the phonons and their coupling were interpolated onto a much denser mesh.", "The resistivity that is given without an axis is the inverse of the conductivity's mean over directions, the mean free path is a mean too, and the plasma energy a root mean square.", "In our tests on 20 superconductors, λ in r²SCAN was typically 1.5 times the value inferred from experiment."], "caution": "Some of these results are doubtful; see the notes after them.", "values": {"resistivity_300K_microohm_cm": 28, "resistivity_by_axis_300K_microohm_cm": {"a": 29, "b": 27, "c": 28}, "resistivity_rise_300K_percent_per_K": 0.37, "resistivity_77K_microohm_cm": 3.5, "resistivity_of_8nm_wire_along_best_of_three_axes_300K_microohm_cm": 48, "current_weighted_mean_free_path_300K_nm": 9.5, "drude_lifetime_300K_fs": 15, "electronic_thermal_conductivity_by_wiedemann_franz_300K_W_per_m_K": 26, "plasma_energy_eV": 3.4, "plasma_energy_by_axis_eV": {"a": 3.5, "b": 3.1, "c": 3.6}, "root_mean_square_fermi_speed_1e6_m_per_s": 0.59, "states_of_both_spins_at_fermi_level_per_eV_per_atom": 0.29, "electron_phonon_coupling_lambda": 0.23, "transport_electron_phonon_coupling": 0.3, "phonon_energy_below_which_half_of_the_transport_coupling_lies_meV": 21, "phonon_energy_below_which_half_of_the_resistivity_at_77K_lies_meV": 20}, "structure": {"cell": {"a": 7.744, "b": 10.703, "c": 3.845}, "sites": [["Sc", "2a", 0, 0, 0], ["Sc", "4f", 0.25, 0.25, 0.5], ["Se", "4h", 0.2457, 0, 0.5], ["Se", "4i", 0, 0.255, 0]], "relaxed_in": "r²SCAN", "starting_structure": "a calculated one, made by putting other elements into a structure from the Materials Project or the Crystallography Open Database and relaxing it with the learned potential PET-OMat"}, "ground_state": {"method": "r²SCAN", "program": "dft", "energy_above_hull_meV_per_atom": 0, "magnetic_order": "none"}, "notes_on_the_results": {"notes": ["In μΩ cm, the resistivity is 1207 times the transport coupling, λ_tr, over the square of the plasma energy in eV, times 0.94 for how fully 300 K excites the phonons, and times 0.93 for the rest: the current favours the states that scatter least, and the bands change within kT of the Fermi level. The rise with temperature and the value at 77 K are by Ziman's formula, which at 77 K lay 10 to 80% above the full Boltzmann equation in our tests.", "The wire is a square one along b, the best of three directions at right angles, whose walls scatter every electron diffusely. Wires in other directions may differ: in our two tests on cubic metals, they gave up to 7% more in NiAl, and about twice as much in ReO₃.", "The mean free path isn't scaled to the converged plasma energy, and its convergence with the mesh for the Fermi surface wasn't checked. With an eighth of the points on the mesh for the Fermi surface, the resistivity comes out 2% lower, and changes by up to 2% along single directions, and the wire's differs by 1%. The full mesh's density of states is within 3% of the converged one. The phonons' own mesh wasn't refined. At q = (0, 0, 0.5), q = (0, 1, 0.5) and q = (0.5, 0.5, 0.5) in the reciprocal axes of the cell that is given, where a distortion would double the primitive cell, the phonons are merely interpolated, so an instability there could be missed."]}, "run_times": {"this_property": ["r²SCAN single point, 2 runs (7 atoms): 4 s (54 k-points) and 32 s (600 k-points) on 4 vCPUs.", "r²SCAN relaxation (7 atoms, 240 k-points, 2 steps): 9 s on 4 vCPUs (Intel Xeon 6975P-C).", "r²SCAN DFPT electron–phonon coupling with its ground state, Boltzmann resistivity and Eliashberg equations (7 atoms, 324 k-points, 12-point q-mesh, 6,144-point fine k- and q-mesh): 13 min on 60 vCPUs (Intel Xeon).", "Together these used 13 vCPU-hours."]}}